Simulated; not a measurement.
{"material": "amorphous Si₁O₀.₈N₀.₈ on InGaP₂", "family": "amorphous insulators on silicon, germanium and other cubic channels", "design": {"channel": "InGaP2", "host": "Si", "guest": null, "share": 0.1, "nitrogen": 0.5}, "what": "one periodic stack of amorphous Si₁O₀.₈N₀.₈ and InGaP₂(001), with two interfaces", "formula": "Ga24In24N54O55P40Si62", "method": "A stack is periodic, with two abrupt interfaces on InGaP₂(001), and has no native oxide, interlayer, hydrogen or fixed charge. Both of the channel's faces end in Ga and In. The insulator has just enough extra anions to take the electrons of the faces' cut bonds. The channel is an unstrained, ordered cell of eight atoms, and not a random alloy. The insulator was melted and quenched between the faces by the learned potential PET-MAD, with every mass set to 25 u, under restraints that keep the channel whole, its back bonds free of anions, the anions apart and the film unpolarised. Then r²SCAN relaxed it for up to about eight steps at one k-point, with the channel's inner planes held, and lined up the two sides by the potentials at their atoms. The insulator's edges are medians over 5 cells of the glass alone, which PET-MAD quenched and r²SCAN relaxed. They are from PBE0 with 1/ε∞ of exact exchange, in one snapshot of PET-MAD's zero-point and 300 K vibrations. The channel's edges are HSE06's at r²SCAN's lattice, with the valence edge raised as spin–orbit coupling raises r²SCAN's. The code is our DFT code, but for the channel's lattice and spin–orbit shift and the glass's ε∞, which are VASP's.", "check_against_measurements": {"summary": "This method failed its check, against internal photoemission from one group on 12 channels and photoemission from seven groups on silicon. Between channels, a change in the insulator's conduction edge over the channel's valence edge was 0.68 eV off (root mean square), where 0.5 was allowed and predicting no change gives 0.70. A change of insulator was 0.69 eV off for electrons, against 0.64, and 0.87 for holes, against 0.92. Without silica, both were about twice as far off as predicting no change. Against internal photoemission, the conduction edges of insulators other than silica lay 0.5 eV too low on silicon, on average, and 0.5 eV too high on germanium. Barriers for holes were 0.7 eV too high on average, and Al₂O₃'s and HfO₂'s on silicon 0.9 to 2.3 eV too high. Nine of the alloy channels weren't compared, SiGe among them. The channel's gap, which the barrier for electrons subtracts, is unchecked, as are the density, the permittivity and the bonds.", "properties": {}}, "caveats": ["The potential feels no long-range field, and it sets where the ions near the interface end up, and so the interface's dipole. Melting eight pairs again in r²SCAN moved their mean barriers by up to 0.7 eV, and the standard errors leave that out.", "A stack has a gap if r²SCAN gives it over 0.3 eV at its one k-point. The others are averaged in, and the mean is unsound if they are the majority.", "By our own rule, a cell is partly crystallised if its cations' strongest Bragg peak is over half a perfect crystal's. Glassy ones have 0.15 to 0.4 of it, and some lie between.", "The hybrid's gaps of these glasses can miss those of real films by about 2 eV either way. Silica's is 9.9 eV against a measured 8.9 (Afanas'ev and Stesmans, 2000)."], "this_stack": {"electron_barrier_ev": 2.076, "hole_barrier_ev": 2.611, "r2scan_gap_at_one_k_point_ev": 1.482}, "mean_of_all_stacks": {"electron_barrier_ev": 2.979, "hole_barrier_ev": 1.707, "percent_with_a_gap": 60.0}, "partly_crystallised": false, "strongest_bragg_peak_of_the_cations": 0.208, "mean_atom_of_the_channel_faces": {"bonds_to_insulator_anions": 2.25, "bonds_to_insulator_cations": 0.312, "bonds_along_the_face": 0.0, "share_with_under_four_bonds": 0.062}, "largest_force_left_ev_angstrom": 1.189, "quench_ps": 13.8, "structure_from_learned_potential": {"lattice_angstrom": [[11.355, 0.0, 0.0], [0.0, 11.355, 0.0], [0.0, 0.0, 32.499]], "sites_fractional": [["Ga", 0.9605, 0.9977, 0.4486], ["In", 0.2418, 0.1596, 0.4525], ["Ga", 0.0144, 0.4309, 0.442], ["In", 0.2108, 0.7758, 0.4425], ["Ga", 0.536, 0.011, 0.4267], ["In", 0.7599, 0.2701, 0.436], ["Ga", 0.4721, 0.4909, 0.4299], ["In", 0.7493, 0.7416, 0.4475], ["P", 0.1417, 0.3443, 0.3956], ["P", 0.3846, 0.1154, 0.3932], ["P", 0.0879, 0.8808, 0.3921], ["P", 0.3736, 0.642, 0.3953], ["P", 0.6086, 0.3781, 0.393], ["P", 0.8814, 0.1259, 0.3928], ["P", 0.6229, 0.8523, 0.3931], ["P", 0.889, 0.6072, 0.4018], ["Ga", 0.0045, 0.2466, 0.3513], ["In", 0.2424, 0.9926, 0.3503], ["Ga", 0.9903, 0.7402, 0.3517], ["In", 0.248, 0.4972, 0.352], ["Ga", 0.4946, 0.2475, 0.3498], ["In", 0.751, 0.9965, 0.3505], ["Ga", 0.4977, 0.7437, 0.3489], ["In", 0.7525, 0.506, 0.3511], ["P", 0.1144, 0.125, 0.3057], ["P", 0.3856, 0.375, 0.3057], ["P", 0.1144, 0.625, 0.3057], ["P", 0.3856, 0.875, 0.3057], ["P", 0.6144, 0.125, 0.3057], ["P", 0.8856, 0.375, 0.3057], ["P", 0.6144, 0.625, 0.3057], ["P", 0.8856, 0.875, 0.3057], ["Ga", 0.0, 0.0, 0.262], ["In", 0.25, 0.25, 0.262], ["Ga", 0.0, 0.5, 0.262], ["In", 0.25, 0.75, 0.262], ["Ga", 0.5, 0.0, 0.262], ["In", 0.75, 0.25, 0.262], ["Ga", 0.5, 0.5, 0.262], ["In", 0.75, 0.75, 0.262], ["P", 0.1144, 0.375, 0.2184], ["P", 0.3856, 0.125, 0.2184], ["P", 0.1144, 0.875, 0.2184], ["P", 0.3856, 0.625, 0.2184], ["P", 0.6144, 0.375, 0.2184], ["P", 0.8856, 0.125, 0.2184], ["P", 0.6144, 0.875, 0.2184], ["P", 0.8856, 0.625, 0.2184], ["Ga", 0.0, 0.25, 0.1747], ["In", 0.25, 0.0, 0.1747], ["Ga", 0.0, 0.75, 0.1747], ["In", 0.25, 0.5, 0.1747], ["Ga", 0.5, 0.25, 0.1747], ["In", 0.75, 0.0, 0.1747], ["Ga", 0.5, 0.75, 0.1747], ["In", 0.75, 0.5, 0.1747], ["P", 0.1144, 0.125, 0.131], ["P", 0.3856, 0.375, 0.131], ["P", 0.1144, 0.625, 0.131], ["P", 0.3856, 0.875, 0.131], ["P", 0.6144, 0.125, 0.131], ["P", 0.8856, 0.375, 0.131], ["P", 0.6144, 0.625, 0.131], ["P", 0.8856, 0.875, 0.131], ["Ga", 0.9984, 0.0019, 0.0859], ["In", 0.2564, 0.2449, 0.0891], ["Ga", 0.0018, 0.4994, 0.0909], ["In", 0.2359, 0.7648, 0.0865], ["Ga", 0.5054, 0.003, 0.0869], ["In", 0.7431, 0.2536, 0.0865], ["Ga", 0.507, 0.4951, 0.0899], ["In", 0.7608, 0.7423, 0.0882], ["P", 0.12, 0.3777, 0.0509], ["P", 0.3936, 0.1368, 0.0423], ["P", 0.1024, 0.882, 0.0384], ["P", 0.3847, 0.622, 0.0547], ["P", 0.6099, 0.3807, 0.0398], ["P", 0.8763, 0.1262, 0.0443], ["P", 0.6385, 0.8834, 0.0483], ["P", 0.8988, 0.618, 0.046], ["Ga", 0.0065, 0.2535, 0.0098], ["In", 0.2493, 0.0136, 0.0027], ["Ga", 0.012, 0.6991, 0.9894], ["In", 0.2467, 0.5129, 0.0101], ["Ga", 0.4721, 0.2816, 0.9937], ["In", 0.7561, 0.9972, 0.9895], ["Ga", 0.4951, 0.76, 0.022], ["In", 0.7757, 0.4855, 0.0021], ["O", 0.355, 0.0337, 0.9465], ["O", 0.526, 0.6419, 0.6184], ["Si", 0.9607, 0.8057, 0.5134], ["O", 0.0575, 0.4663, 0.7656], ["Si", 0.0484, 0.9944, 0.6722], ["Si", 0.2915, 0.7946, 0.5624], ["N", 0.1233, 0.2904, 0.6148], ["Si", 0.8278, 0.969, 0.5204], ["O", 0.6715, 0.8389, 0.8495], ["Si", 0.0556, 0.1618, 0.7355], ["N", 0.4043, 0.7094, 0.5309], ["O", 0.9315, 0.0978, 0.7611], ["Si", 0.2942, 0.6182, 0.5171], ["N", 0.4099, 0.8604, 0.9097], ["Si", 0.0373, 0.1047, 0.9351], ["Si", 0.3666, 0.0036, 0.8957], ["N", 0.7563, 0.2625, 0.6676], ["Si", 0.1254, 0.9634, 0.8621], ["O", 0.7107, 0.6299, 0.6666], ["O", 0.0232, 0.1933, 0.8965], ["O", 0.9198, 0.3634, 0.9767], ["Si", 0.2672, 0.3124, 0.8589], ["O", 0.9083, 0.0209, 0.684], ["Si", 0.4191, 0.0092, 0.7615], ["N", 0.946, 0.2677, 0.5477], ["O", 0.4399, 0.3085, 0.5594], ["O", 0.2919, 0.4784, 0.5393], ["Si", 0.1856, 0.5995, 0.9316], ["O", 0.9463, 0.534, 0.8287], ["Si", 0.0423, 0.7387, 0.6923], ["N", 0.6634, 0.6775, 0.5069], ["O", 0.5265, 0.4856, 0.9429], ["Si", 0.7508, 0.3417, 0.6214], ["N", 0.1706, 0.6591, 0.9792], ["Si", 0.9817, 0.4415, 0.9384], ["O", 0.6541, 0.4456, 0.6265], ["O", 0.7133, 0.151, 0.8971], ["Si", 0.975, 0.1972, 0.4996], ["O", 0.9376, 0.6533, 0.6777], ["O", 0.3751, 0.5614, 0.6971], ["O", 0.8773, 0.9074, 0.8834], ["O", 0.4412, 0.4458, 0.4828], ["Si", 0.3095, 0.2588, 0.7701], ["O", 0.3617, 0.4086, 0.8789], ["N", 0.8769, 0.226, 0.8359], ["O", 0.128, 0.8354, 0.8399], ["N", 0.7007, 0.6054, 0.8198], ["Si", 0.4816, 0.1631, 0.8339], ["N", 0.1659, 0.4367, 0.6927], ["Si", 0.3783, 0.177, 0.5489], ["O", 0.2899, 0.1352, 0.5852], ["Si", 0.1756, 0.9537, 0.504], ["O", 0.5367, 0.8856, 0.4974], ["N", 0.5962, 0.9939, 0.9512], ["N", 0.1164, 0.3651, 0.8442], ["N", 0.1549, 0.2495, 0.7597], ["N", 0.6963, 0.0249, 0.5367], ["N", 0.0553, 0.4821, 0.5708], ["N", 0.9908, 0.2774, 0.7101], ["Si", 0.586, 0.6186, 0.9412], ["O", 0.4055, 0.0415, 0.6664], ["O", 0.5332, 0.2162, 0.6946], ["Si", 0.5617, 0.9638, 0.5402], ["O", 0.1139, 0.0609, 0.6354], ["N", 0.9397, 0.2989, 0.4634], ["O", 0.9209, 0.9037, 0.5509], ["Si", 0.7711, 0.6184, 0.5378], ["Si", 0.3939, 0.1695, 0.6906], ["Si", 0.6557, 0.5869, 0.6229], ["N", 0.6108, 0.2335, 0.8263], ["N", 0.3489, 0.7336, 0.8419], ["N", 0.9142, 0.0397, 0.955], ["O", 0.3661, 0.6344, 0.7699], ["O", 0.169, 0.6752, 0.6914], ["Si", 0.8153, 0.0386, 0.7216], ["Si", 0.8626, 0.7777, 0.7582], ["N", 0.3366, 0.6046, 0.9204], ["N", 0.09, 0.8339, 0.492], ["N", 0.862, 0.0954, 0.4948], ["Si", 0.8082, 0.8784, 0.8422], ["O", 0.8449, 0.4572, 0.7039], ["O", 0.3502, 0.7928, 0.6091], ["N", 0.7064, 0.2782, 0.5012], ["N", 0.5329, 0.9655, 0.728], ["Si", 0.3784, 0.3677, 0.5177], ["Si", 0.843, 0.6667, 0.9326], ["O", 0.5265, 0.7244, 0.968], ["N", 0.7703, 0.9003, 0.7432], ["O", 0.5607, 0.532, 0.7503], ["N", 0.8752, 0.7747, 0.8106], ["Si", 0.886, 0.3378, 0.6789], ["O", 0.2598, 0.0121, 0.8634], ["Si", 0.5438, 0.7578, 0.5232], ["Si", 0.1004, 0.3705, 0.7323], ["Si", 0.8004, 0.3288, 0.5365], ["Si", 0.7289, 0.2042, 0.8511], ["O", 0.6414, 0.0431, 0.6597], ["O", 0.2699, 0.9599, 0.4651], ["N", 0.9135, 0.6729, 0.5298], ["Si", 0.1961, 0.711, 0.8469], ["N", 0.1238, 0.1908, 0.97], ["O", 0.243, 0.2375, 0.9014], ["N", 0.8054, 0.6729, 0.8818], ["Si", 0.0769, 0.4893, 0.8141], ["O", 0.0438, 0.0448, 0.8304], ["N", 0.3584, 0.1343, 0.7416], ["N", 0.4767, 0.1015, 0.8832], ["Si", 0.6493, 0.6262, 0.7709], ["N", 0.8563, 0.8709, 0.4787], ["Si", 0.2443, 0.5602, 0.6775], ["Si", 0.9205, 0.0951, 0.8134], ["N", 0.3553, 0.3902, 0.7563], ["N", 0.7244, 0.6053, 0.9565], ["Si", 0.8179, 0.5948, 0.6961], ["Si", 0.41, 0.7186, 0.8907], ["N", 0.5616, 0.8396, 0.5706], ["O", 0.9922, 0.7843, 0.7376], ["N", 0.5524, 0.6652, 0.8917], ["N", 0.3149, 0.2367, 0.5056], ["Si", 0.5849, 0.1198, 0.9209], ["N", 0.9553, 0.5812, 0.9467], ["Si", 0.5253, 0.9689, 0.674], ["Si", 0.8484, 0.6341, 0.8331], ["N", 0.6345, 0.1041, 0.4539], ["Si", 0.209, 0.3038, 0.9447], ["O", 0.473, 0.0719, 0.547], ["Si", 0.9876, 0.298, 0.866], ["Si", 0.4052, 0.755, 0.7908], ["Si", 0.2101, 0.3658, 0.6487], ["O", 0.48, 0.0433, 0.8047], ["N", 0.0835, 0.9679, 0.9133], ["N", 0.2033, 0.6688, 0.5578], ["O", 0.5632, 0.2298, 0.9516], ["N", 0.5641, 0.7602, 0.7758], ["Si", 0.973, 0.5326, 0.5284], ["O", 0.1621, 0.6023, 0.8173], ["O", 0.1391, 0.6732, 0.8916], ["O", 0.11, 0.0453, 0.7144], ["Si", 0.1924, 0.5352, 0.5795], ["N", 0.8996, 0.7955, 0.9558], ["O", 0.735, 0.6363, 0.5861], ["O", 0.8066, 0.0099, 0.82], ["Si", 0.0048, 0.3467, 0.5886], ["O", 0.4044, 0.8843, 0.9996], ["N", 0.0885, 0.0892, 0.4883], ["N", 0.2424, 0.9236, 0.5484], ["O", 0.0599, 0.8561, 0.6654], ["N", 0.7794, 0.6575, 0.7432], ["Si", 0.7045, 0.1311, 0.4973], ["N", 0.9006, 0.3741, 0.6276], ["O", 0.2546, 0.6187, 0.471], ["O", 0.3548, 0.8808, 0.7729], ["Si", 0.2045, 0.1655, 0.6221], ["Si", 0.4656, 0.9169, 0.9554], ["O", 0.9214, 0.3923, 0.8956], ["N", 0.3388, 0.3699, 0.9656], ["Si", 0.6245, 0.8711, 0.7494], ["Si", 0.4136, 0.5169, 0.7439], ["N", 0.2887, 0.2384, 0.6614], ["O", 0.0503, 0.5135, 0.4881], ["N", 0.8287, 0.4764, 0.5343], ["Si", 0.3946, 0.4644, 0.9242], ["N", 0.3431, 0.2325, 0.8227], ["Si", 0.9429, 0.9138, 0.9279], ["O", 0.5308, 0.8399, 0.6557], ["N", 0.2491, 0.5032, 0.6273], ["Si", 0.6657, 0.6959, 0.8613], ["Si", 0.6661, 0.1625, 0.6873], ["O", 0.7283, 0.2822, 0.5784], ["Si", 0.4917, 0.7795, 0.6116], ["N", 0.1349, 0.4373, 0.937]]}, "structure_after_r2scan": {"lattice_angstrom": [[11.355, 0.0, 0.0], [0.0, 11.355, 0.0], [0.0, 0.0, 32.499]], "sites_fractional": [["Ga", 0.9777, 0.9682, 0.4443], ["In", 0.2311, 0.1655, 0.4479], ["Ga", 0.9891, 0.4222, 0.43], ["In", 0.2139, 0.7743, 0.4387], ["Ga", 0.5279, 0.9954, 0.4301], ["In", 0.7093, 0.2733, 0.4355], ["Ga", 0.4643, 0.4988, 0.4292], ["In", 0.741, 0.7338, 0.4437], ["P", 0.1471, 0.3469, 0.3944], ["P", 0.3838, 0.1095, 0.3939], ["P", 0.0879, 0.8742, 0.3875], ["P", 0.3744, 0.6524, 0.395], ["P", 0.5921, 0.3868, 0.3878], ["P", 0.9106, 0.148, 0.4017], ["P", 0.6227, 0.8519, 0.3914], ["P", 0.8842, 0.6022, 0.3999], ["Ga", 0.015, 0.2561, 0.349], ["In", 0.2435, 0.9937, 0.3491], ["Ga", 0.9876, 0.7348, 0.3495], ["In", 0.2523, 0.5025, 0.3515], ["Ga", 0.4869, 0.2403, 0.3485], ["In", 0.7497, 0.0017, 0.3524], ["Ga", 0.499, 0.7465, 0.3471], ["In", 0.7503, 0.504, 0.3488], ["P", 0.1144, 0.125, 0.3057], ["P", 0.3856, 0.375, 0.3057], ["P", 0.1144, 0.625, 0.3057], ["P", 0.3856, 0.875, 0.3057], ["P", 0.6144, 0.125, 0.3057], ["P", 0.8856, 0.375, 0.3057], ["P", 0.6144, 0.625, 0.3057], ["P", 0.8856, 0.875, 0.3057], ["Ga", 0.0, 0.0, 0.262], ["In", 0.25, 0.25, 0.262], ["Ga", 0.0, 0.5, 0.262], ["In", 0.25, 0.75, 0.262], ["Ga", 0.5, 0.0, 0.262], ["In", 0.75, 0.25, 0.262], ["Ga", 0.5, 0.5, 0.262], ["In", 0.75, 0.75, 0.262], ["P", 0.1144, 0.375, 0.2184], ["P", 0.3856, 0.125, 0.2184], ["P", 0.1144, 0.875, 0.2184], ["P", 0.3856, 0.625, 0.2184], ["P", 0.6144, 0.375, 0.2184], ["P", 0.8856, 0.125, 0.2184], ["P", 0.6144, 0.875, 0.2184], ["P", 0.8856, 0.625, 0.2184], ["Ga", 0.0, 0.25, 0.1747], ["In", 0.25, 0.0, 0.1747], ["Ga", 0.0, 0.75, 0.1747], ["In", 0.25, 0.5, 0.1747], ["Ga", 0.5, 0.25, 0.1747], ["In", 0.75, 0.0, 0.1747], ["Ga", 0.5, 0.75, 0.1747], ["In", 0.75, 0.5, 0.1747], ["P", 0.1144, 0.125, 0.131], ["P", 0.3856, 0.375, 0.131], ["P", 0.1144, 0.625, 0.131], ["P", 0.3856, 0.875, 0.131], ["P", 0.6144, 0.125, 0.131], ["P", 0.8856, 0.375, 0.131], ["P", 0.6144, 0.625, 0.131], ["P", 0.8856, 0.875, 0.131], ["Ga", 0.9969, 0.0032, 0.0846], ["In", 0.2524, 0.2479, 0.0878], ["Ga", 0.998, 0.502, 0.0894], ["In", 0.2343, 0.7656, 0.0859], ["Ga", 0.5015, 0.0073, 0.0861], ["In", 0.7417, 0.2546, 0.0853], ["Ga", 0.5051, 0.4959, 0.0886], ["In", 0.7575, 0.7459, 0.0875], ["P", 0.1139, 0.3791, 0.0483], ["P", 0.3843, 0.135, 0.04], ["P", 0.0988, 0.8804, 0.0368], ["P", 0.3815, 0.6214, 0.0512], ["P", 0.6018, 0.3775, 0.0374], ["P", 0.8718, 0.1254, 0.0417], ["P", 0.6353, 0.8883, 0.0462], ["P", 0.8911, 0.6194, 0.0436], ["Ga", 0.9976, 0.2566, 0.0062], ["In", 0.2494, 0.0035, 0.998], ["Ga", 0.0002, 0.7028, 0.9864], ["In", 0.2374, 0.5164, 0.0062], ["Ga", 0.4593, 0.2774, 0.9902], ["In", 0.7472, 0.0019, 0.9854], ["Ga", 0.4888, 0.767, 0.0216], ["In", 0.7638, 0.4881, 0.9997], ["O", 0.3166, 0.0469, 0.9409], ["O", 0.5145, 0.6404, 0.6115], ["Si", 0.9486, 0.7969, 0.5073], ["O", 0.0446, 0.4675, 0.7605], ["Si", 0.031, 0.997, 0.6683], ["Si", 0.2739, 0.7905, 0.5563], ["N", 0.1133, 0.2901, 0.6075], ["Si", 0.8144, 0.9582, 0.5155], ["O", 0.6567, 0.8386, 0.8447], ["Si", 0.0406, 0.1619, 0.7318], ["N", 0.3804, 0.7078, 0.5202], ["O", 0.9152, 0.0992, 0.7567], ["Si", 0.2702, 0.6122, 0.5108], ["N", 0.3959, 0.8599, 0.9061], ["Si", 0.025, 0.1066, 0.9306], ["Si", 0.3485, 0.0044, 0.8949], ["N", 0.7396, 0.2668, 0.6648], ["Si", 0.114, 0.9644, 0.8573], ["O", 0.6964, 0.6252, 0.6606], ["O", 0.0109, 0.1918, 0.8907], ["O", 0.907, 0.3675, 0.9734], ["Si", 0.2544, 0.3155, 0.8548], ["O", 0.8912, 0.0251, 0.6799], ["Si", 0.4026, 0.0089, 0.7575], ["N", 0.9334, 0.2747, 0.5383], ["O", 0.4256, 0.3085, 0.5563], ["O", 0.2731, 0.4762, 0.5345], ["Si", 0.1657, 0.599, 0.9274], ["O", 0.9275, 0.5315, 0.8225], ["Si", 0.0246, 0.7416, 0.6875], ["N", 0.6446, 0.6751, 0.5003], ["O", 0.51, 0.4929, 0.9402], ["Si", 0.7382, 0.337, 0.6174], ["N", 0.1575, 0.6597, 0.9749], ["Si", 0.968, 0.4419, 0.9345], ["O", 0.6452, 0.4451, 0.6157], ["O", 0.6976, 0.1493, 0.8927], ["Si", 0.9603, 0.1841, 0.4951], ["O", 0.92, 0.6578, 0.6715], ["O", 0.3575, 0.5616, 0.6918], ["O", 0.8625, 0.906, 0.8788], ["O", 0.4296, 0.4458, 0.4804], ["Si", 0.2953, 0.2591, 0.7664], ["O", 0.3518, 0.41, 0.8748], ["N", 0.8615, 0.2263, 0.8316], ["O", 0.1119, 0.8367, 0.8342], ["N", 0.6843, 0.6059, 0.815], ["Si", 0.4674, 0.1607, 0.831], ["N", 0.1487, 0.4358, 0.6871], ["Si", 0.3644, 0.1772, 0.5452], ["O", 0.2765, 0.1308, 0.5806], ["Si", 0.1667, 0.9529, 0.4995], ["O", 0.5158, 0.8868, 0.4896], ["N", 0.5911, 0.983, 0.9445], ["N", 0.1021, 0.3668, 0.8389], ["N", 0.1412, 0.2487, 0.7552], ["N", 0.6802, 0.0096, 0.5309], ["N", 0.0369, 0.4809, 0.5645], ["N", 0.9786, 0.2768, 0.7052], ["Si", 0.5758, 0.6209, 0.9363], ["O", 0.3908, 0.0445, 0.6615], ["O", 0.5163, 0.2211, 0.6897], ["Si", 0.5423, 0.96, 0.5345], ["O", 0.0966, 0.0628, 0.6308], ["N", 0.913, 0.2658, 0.4452], ["O", 0.905, 0.8874, 0.5457], ["Si", 0.7531, 0.6153, 0.5318], ["Si", 0.3779, 0.1714, 0.6866], ["Si", 0.6449, 0.5867, 0.6164], ["N", 0.5957, 0.2326, 0.8216], ["N", 0.3319, 0.7324, 0.8372], ["N", 0.899, 0.0435, 0.949], ["O", 0.3481, 0.6357, 0.7644], ["O", 0.1511, 0.6771, 0.6855], ["Si", 0.8004, 0.0409, 0.7189], ["Si", 0.8462, 0.7785, 0.7542], ["N", 0.3189, 0.605, 0.9156], ["N", 0.0735, 0.84, 0.4834], ["N", 0.8477, 0.0896, 0.4949], ["Si", 0.7937, 0.8776, 0.8378], ["O", 0.8351, 0.4603, 0.698], ["O", 0.334, 0.782, 0.6024], ["N", 0.6874, 0.2714, 0.4998], ["N", 0.5163, 0.9634, 0.7232], ["Si", 0.3638, 0.3679, 0.5151], ["Si", 0.8324, 0.6681, 0.9285], ["O", 0.5263, 0.7394, 0.9624], ["N", 0.7551, 0.9014, 0.7386], ["O", 0.5436, 0.5341, 0.7448], ["N", 0.8593, 0.7728, 0.8061], ["Si", 0.8732, 0.338, 0.6747], ["O", 0.25, 0.0077, 0.8582], ["Si", 0.5216, 0.7544, 0.5154], ["Si", 0.0884, 0.37, 0.7282], ["Si", 0.7809, 0.3233, 0.5344], ["Si", 0.713, 0.2066, 0.8477], ["O", 0.6258, 0.0479, 0.656], ["O", 0.2603, 0.9574, 0.4604], ["N", 0.8975, 0.6607, 0.5182], ["Si", 0.1785, 0.7122, 0.8423], ["N", 0.1068, 0.1959, 0.9647], ["O", 0.2286, 0.241, 0.8966], ["N", 0.7893, 0.6708, 0.8775], ["Si", 0.0609, 0.4902, 0.8095], ["O", 0.033, 0.0458, 0.8244], ["N", 0.3431, 0.1345, 0.737], ["N", 0.4621, 0.0974, 0.8797], ["Si", 0.6315, 0.6274, 0.7666], ["N", 0.8468, 0.866, 0.4726], ["Si", 0.2261, 0.5607, 0.6729], ["Si", 0.9067, 0.095, 0.8101], ["N", 0.3379, 0.3895, 0.7497], ["N", 0.713, 0.6049, 0.9522], ["Si", 0.8028, 0.5972, 0.6915], ["Si", 0.3912, 0.7183, 0.8865], ["N", 0.5363, 0.8337, 0.5624], ["O", 0.9753, 0.7849, 0.7326], ["N", 0.5358, 0.6663, 0.8872], ["N", 0.3024, 0.2374, 0.5016], ["Si", 0.5704, 0.113, 0.9173], ["N", 0.947, 0.5838, 0.9407], ["Si", 0.5102, 0.9715, 0.6698], ["Si", 0.8318, 0.6326, 0.8289], ["N", 0.6332, 0.1014, 0.4491], ["Si", 0.1947, 0.3043, 0.9405], ["O", 0.461, 0.074, 0.54], ["Si", 0.9736, 0.2989, 0.8619], ["Si", 0.388, 0.7552, 0.7865], ["Si", 0.1947, 0.3662, 0.6433], ["O", 0.4667, 0.044, 0.7998], ["N", 0.0681, 0.9697, 0.9075], ["N", 0.1824, 0.6676, 0.551], ["O", 0.551, 0.2222, 0.9487], ["N", 0.546, 0.7603, 0.7714], ["Si", 0.9512, 0.5182, 0.5219], ["O", 0.143, 0.6058, 0.8118], ["O", 0.1229, 0.6738, 0.8867], ["O", 0.0944, 0.0457, 0.7101], ["Si", 0.1716, 0.5367, 0.5751], ["N", 0.8883, 0.7974, 0.9511], ["O", 0.7234, 0.6424, 0.5799], ["O", 0.7947, 0.007, 0.8143], ["Si", 0.9919, 0.3448, 0.5829], ["O", 0.4019, 0.8837, 0.9932], ["N", 0.0794, 0.0879, 0.483], ["N", 0.2299, 0.9218, 0.5436], ["O", 0.0411, 0.8588, 0.6601], ["N", 0.7609, 0.6603, 0.7377], ["Si", 0.6957, 0.1231, 0.4951], ["N", 0.8886, 0.3657, 0.6221], ["O", 0.2198, 0.6066, 0.4657], ["O", 0.3376, 0.8807, 0.7678], ["Si", 0.1911, 0.1643, 0.6176], ["Si", 0.4789, 0.8823, 0.9499], ["O", 0.9067, 0.3918, 0.8916], ["N", 0.3257, 0.3698, 0.9611], ["Si", 0.6091, 0.8734, 0.7469], ["Si", 0.3964, 0.5181, 0.7391], ["N", 0.2739, 0.239, 0.6559], ["O", 0.0175, 0.4721, 0.4819], ["N", 0.8047, 0.4712, 0.53], ["Si", 0.3791, 0.466, 0.9208], ["N", 0.3299, 0.2345, 0.8184], ["Si", 0.929, 0.9165, 0.9231], ["O", 0.515, 0.8462, 0.6478], ["N", 0.23, 0.5057, 0.6221], ["Si", 0.6499, 0.6962, 0.857], ["Si", 0.6496, 0.1659, 0.6849], ["O", 0.72, 0.2655, 0.5761], ["Si", 0.4756, 0.7769, 0.6061], ["N", 0.1208, 0.4378, 0.9315]]}, "definitions": "The barrier for holes is the channel's valence edge less the insulator's, and that for electrons is the insulator's conduction edge less the channel's. By our own rule, the glass's valence edge passes over one filled level for every 20 anions, which in oxides usually puts it 0.2 to 0.7 eV under the highest, and with nitrogen can put it further. Its conduction edge passes over up to as many empty levels that are spread over fewer than ten atoms.", "run_times": ["r²SCAN and HSE06 on the channel's crystal in our DFT code (8 atoms): 85 s on 16 vCPUs (Intel Xeon).", "melt, quench and vibrations of the glass with PET-MAD, 6 runs (125 atoms): 1,807 to 3,124 s each on 4 vCPUs (AMD EPYC).", "r²SCAN relaxation of the glass in our DFT code, 5 runs (125 atoms): 89 to 434 s each on 16 vCPUs (AMD EPYC).", "levels of the glass in our DFT code, once with HSE06 and twice with dielectric-dependent PBE0, 5 runs (125 atoms): 281 to 481 s each on 16 vCPUs (AMD EPYC, Intel Xeon).", "r²SCAN relaxation of the glass in our DFT code, with no result: 279 s on 16 vCPUs (AMD EPYC).", "melt and quench of the insulator on the channel with PET-MAD, 10 runs (259 atoms): 778 to 1,997 s each on 16 vCPUs (AMD EPYC, Intel Xeon).", "r²SCAN relaxation of the stack in our DFT code, 10 runs (259 atoms): 233 to 857 s each on 16 vCPUs (AMD EPYC, Intel Xeon)."]}